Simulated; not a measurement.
{"formula": "Tl2ReBr6", "space_group": "P-1", "property": "refractive index and optical absorption", "method": {"name": "r²SCAN+rVV10 by independent particles, moved to HSE06's gap, without excitons, local fields, phonons or spin–orbit coupling", "program": "dft", "known_error": "We have no test on magnets, and in our tests on 54 other crystals with direct gaps over 1.2 eV, it missed the refractive index measured below the gap by 3% on average."}, "notes": ["Spin–orbit coupling, which is left out, may change the gap and this spectrum.", "The onsets share the error of HSE06's gap. In our one test on a magnet of a 4d or 5d metal HSE06's gap was about 2 eV wider than the measured one, and in 44 magnetic insulators of 3d metals it missed by 0.7 eV on average.", "The remaining notes are on the crystal's structure and ground state.", "Without a U, the gap in r²SCAN+rVV10 of a compound with moments on an open d shell can be several times too narrow.", "With spin–orbit coupling a gap in r²SCAN+rVV10 is usually too narrow, so it needn't be nearer the real one than the gap without.", "The magnetic orders were compared without spin–orbit coupling, which is strong on Re, and can change which is lowest.", "r²SCAN+rVV10 can choose the wrong magnetic order, or give one to a crystal that really has none."], "caution": "The crystal's structure or ground state is in some doubt; see the notes after the results.", "structure": {"cell": {"a": 6.043, "b": 7.199, "c": 7.202, "alpha": 60.17, "beta": 89.89, "gamma": 89.39}, "sites": [["Tl", "2i", 0.1972, 0.3307, 0.3347], ["Re", "1a", 0, 0, 0], ["Br", "2i", 0.2342, 0.3288, 0.8535], ["Br", "2i", 0.2375, 0.817, 0.3301], ["Br", "2i", 0.2379, 0.8512, 0.8175]], "relaxed_in": "r²SCAN+rVV10", "starting_structure": "a calculated one from the Alexandria database"}, "values": {"refractive_index_at_long_wavelengths": 2.25, "electronic_permittivity": 5.08, "refractive_index_at_589_nm": 2.41, "refractive_index_at_589_nm_by_polarisation": {"at 3° from a": 2.37, "at 59° from c": 2.41, "at 29° from b": 2.45}, "birefringence_at_long_wavelengths": 0.061, "birefringence_at_589_nm": 0.077, "abbe_number": null, "onset_of_direct_absorption_at_1_per_μm_eV": 2.69, "onset_above_band_gap_eV": 0.2, "onset_of_direct_absorption_at_10_per_μm_eV": 2.79, "direct_absorption_at_589_nm_per_μm": 0, "efficiency_of_an_ideal_solar_cell_0.5_μm_thick_by_direct_absorption_percent": 7.2}, "ground_state": {"method": "r²SCAN+rVV10", "program": "dft", "energy_above_hull_meV_per_atom": 26, "magnetic_order": "antiferromagnetic"}, "notes_on_the_results": {"notes": ["Every transition is moved up by 0.87 eV, which makes the least direct gap 2.62 eV, as in HSE06. The band gap in HSE06 is 2.49 eV, and without phonons nothing is absorbed between the two.", "The transition across r²SCAN+rVV10's least direct gap is weak: its Kane energy 2|p|²/m is 0.05 eV, as a mean over polarisations. The first transition at that point whose mean Kane energy is 1 eV or more lies 2.32 eV higher.", "Some polarisation reaches 1 per μm at 2.66 eV, and at 2.74 eV all of them do, a spread of 0.09 eV. The first polarisation lies at 32° from a and the last at 46° from c, 85° apart.", "Up to 10 eV, the mean ε₂, smoothed by 0.1 eV, has peaks of 2.5 at 2.9 eV, 4.9 at 3.9 eV and 7.0 at 6.4 eV.", "The mean index rises by 0.2093 from 656 to 486 nm, for an Abbe number of 6.7, which doesn't count, since the crystal absorbs at or near those wavelengths.", "Sunlight (AM1.5G) offers 6.4 mA/cm² above the band gap of 2.49 eV, of which a film 500 nm thick on a mirror, with no reflection at its front, absorbs 3.6 by direct transitions. With only the radiative loss of a perfect absorber with that gap, a film's efficiency would be 7.2%.", "In a magnet one shift for all transitions is crude, and those within an ion's own shell, which colour many such crystals, are missing. Local fields would lower the index and the absorption most for light polarised perpendicular to its layers. In our tests on four layered semiconductors, that index less the one within the layers was 0.2 to 0.6 too high, so a large birefringence may be half the real one, and a small one many times too small or of the wrong sign. With Tl, spin–orbit coupling could lower the edge by anything from almost nothing to about 1.2 eV, and no value from this spectrum is corrected for that. If p, d or f levels of Tl and Re form a band edge, spin–orbit coupling mixes them, which can brighten a weak or forbidden transition, though not one that parity forbids, and can shrink the spread between polarisations.", "The remaining notes are on the crystal's structure and ground state.", "The crystal's relaxation began in space group C2/m with 9 atoms in the primitive cell, and didn't keep that symmetry.", "The crystal lies 26 meV per atom above another structure of this formula, one from our own calculations in space group Fm-3m.", "A non-collinear magnetic order, of which none was calculated, is likely to be lower."]}, "run_times": {"this_property": ["HSE06 single point with band energies (18 atoms, 18 k-points, bands at 7 k-points, spin-polarised): 61 s on 32 vCPUs (Intel Xeon).", "r²SCAN+rVV10 single point with independent-particle optics (18 atoms, 75 k-points, 188 bands, k·p interpolation between the k-points, spin-polarised): 2.7 min on 16 vCPUs (Intel Xeon).", "r²SCAN+rVV10 single point with independent-particle optics (18 atoms, 75 k-points, 1 k-point for the optics, 44 empty bands, spin-polarised): 38 s on 16 vCPUs (Intel Xeon).", "Together these used 86 vCPU-minutes."]}}